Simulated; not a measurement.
{"formula": "Na7O2(PO4)", "space_group": "Ibam", "property": "orbital make-up of the electronic states", "method": {"name": "r²SCAN, with Löwdin's projections of the states", "program": "our DFT code", "known_error": "In our tests on 61 crystals, our DFT code and VASP agreed within 0.05 eV on a centre and 1 point on a share nine times in ten, but another choice of orbitals often changes a share by 10 to 60% of itself, and typically moves a centre by 0.1 eV, or by 0.3 for an early metal's d and 0.7 for a metal's p."}, "notes": ["Our DFT code projects the states on free atoms' orbitals, made orthogonal by Löwdin's method, and our own script averages over energy, so counts and shares are approximate.", "A shell's centre is the mean energy of the middle 80% of its filled states, over all its element's atoms, and its marks are the means around their 10% and 90% points. Its count includes its share of the bonds, so a formally empty shell has one too.", "What a shell has below the lowest energy that is counted, as in the 2s bands of N, O and F, is left out, so its count can be short.", "Energies are from the valence-band top, and states are counted down to −12 eV. A shell may have gaps between its marks, so its centre is a mean and needn't be a level. Weight in a distant band can pull a mark far out, and the centre too.", "The shares of the highest filled and the lowest empty state are means over any states that are degenerate with them. Those within 0.3 eV can differ, since a flatter band nearby can outweigh that state.", "The remaining notes are on the crystal's structure and ground state.", "The gap in r²SCAN is typically 20 to 30% too narrow, by our tests."], "caution": "Some of these results are doubtful; see the notes after them.", "values": {"filled_shells": {"P 3p": {"electrons_per_atom": 1.1, "centre_eV": -6.76, "lower_mark_eV": -6.8, "upper_mark_eV": -5.7}, "O 2p": {"electrons_per_atom": 5.2, "centre_eV": -3.01, "lower_mark_eV": -6.9, "upper_mark_eV": -0.3}}, "shares_within_0.3_eV_of_the_valence_band_top_percent": {"O 2p": 96, "the rest": 4}, "shares_within_0.3_eV_of_the_conduction_band_bottom_percent": {"O 2p": 4, "the rest": 96}, "shares_of_the_highest_filled_state_percent": {"O 2p": 97, "the rest": 3}, "shares_of_the_lowest_empty_state_percent": {"the rest": 100}}, "structure": {"cell": {"a": 5.963, "b": 10.692, "c": 12.071}, "sites": [["Na", "4a", 0, 0, 0.25], ["Na", "8j", 0.2195, 0.0366, 0], ["Na", "16k", 0.137, 0.2696, 0.1145], ["P", "4b", 0.5, 0, 0.25], ["O", "8j", 0.0941, 0.8399, 0], ["O", "16k", 0.1527, 0.4139, 0.3208]], "relaxed_in": "r²SCAN", "starting_structure": "a calculated one from the Alexandria database"}, "ground_state": {"method": "r²SCAN", "program": "our DFT code", "energy_above_hull_meV_per_atom": 43, "magnetic_order": "none"}, "notes_on_the_results": {"notes": ["The rest of the states lies in shells that aren't named, such as most elements' outer s, or in no orbital, as between the atoms. At the conduction-band bottom it is so large that the named shells are a poor description. Most metals' empty p shells aren't projected on, so their neighbours' counts and shares take in part of that weight."]}, "run_times": {"this_property": ["Our DFT code, r²SCAN single point with density of states (28 atoms, 5×5×5 k-mesh, 11×11×11 k-mesh for the density of states): 39 s on 16 vCPUs (AMD EPYC)."]}}